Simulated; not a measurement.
{"series": "Knocking the modifier's own atom off bare cubic TaN(100), along the normal (4 in the cell, or 5.2 per nm²)", "what_changes": "the modifier, and with it the site", "about": "These values are gathered from the members' own records, and the series may have further members that aren't given here. A pair of members is compared in the methods that have both. The methods disagree on it if two put it in opposite orders, each by more than any stated margin, and it's otherwise too close to tell if one is within that margin. Signs are counted likewise. A percentage is null where the mean size is within the margin. Agreement between methods doesn't show that they're right.", "quantities": [{"quantity": "the least kick that takes it off, in eV", "methods_and_checks": ["Molecular dynamics in r²SCAN in VASP, on few k-points, with each threshold found to within 3%. Where surfaces are compared, each has one site, chosen for its few bonds to the host, and beside a foreign atom if any is. It needn't be the easiest site. A group's atoms all get the same velocity, and the threshold for a recoil of just one of them could be quite different. A sample was searched again in other functionals. Three thresholds in r²SCAN were checked against electron-beam damage. A threshold's largest part is the energy to free an atom, which was checked by 24 elements' cohesive energies, without zero-point or spin–orbit terms. In r²SCAN those are a mean of 0.36 eV (6%) off, and the differences between elements 0.51 eV (25%), of which 94% have the right sign. The three thresholds meet the marks that were set beforehand, and those differences miss theirs, of 20%. Neither check has a surface of this sort, so it's unchecked."], "members": [{"member": "added Cl: Cl from atom 64, with 1 bond to Ta", "note": "Its own record lists doubts.", "r²SCAN": 4.33}, {"member": "added F: F from atom 64, with 1 bond to Ta", "note": "Its own record lists doubts.", "r²SCAN": 6.0}, {"member": "added O: O from atom 66, with 2 bonds to Ta", "note": "Its own record lists doubts.", "r²SCAN": 8.62}]}, {"quantity": "the frozen removal energy, in eV", "methods_and_checks": ["In VASP, on few k-points. The energy to take the kicked atoms far away with every atom frozen, theirs and the slab's, as single points on the r²SCAN structure. The slab and the free atoms are each neutral, and each the lowest that a few starting spins led to. The other methods start from r²SCAN's electronic states, and only rVV10 has long-range dispersion. Nothing relaxes, so it's more than a desorption energy. It can't be measured."], "members": [{"member": "added Cl: Cl from atom 64, with 1 bond to Ta", "note": "Its own record lists doubts.", "r²SCAN": 4.43, "r²SCAN+rVV10": 4.6, "PBEsol": 4.47, "RPBE": 3.96}, {"member": "added F: F from atom 64, with 1 bond to Ta", "note": "Its own record lists doubts.", "r²SCAN": 6.01, "r²SCAN+rVV10": 6.07, "PBEsol": 6.18, "RPBE": 5.62}, {"member": "added O: O from atom 66, with 2 bonds to Ta", "note": "Its own record lists doubts.", "r²SCAN": 8.06, "r²SCAN+rVV10": 8.12, "PBEsol": 8.55, "RPBE": 7.58}], "agreement": {"margin": 0.1, "all methods": {"on_each_member's_sign": {"agree": 3, "disagree": 0}, "on_each_pair's_order": {"agree": 3, "disagree": 0}}, "r²SCAN+rVV10 against r²SCAN": {"on_each_member's_sign": {"agree": 3, "disagree": 0}, "on_each_pair's_order": {"agree": 3, "disagree": 0}, "mean_difference": 0.0967, "mean_absolute_difference_as_percent_of_the_mean_size": 1.6, "mean_absolute_difference_in_changes_between_members_as_percent_of_their_mean_size": 3.0}, "PBEsol against r²SCAN": {"on_each_member's_sign": {"agree": 3, "disagree": 0}, "on_each_pair's_order": {"agree": 3, "disagree": 0}, "mean_difference": 0.233, "mean_absolute_difference_as_percent_of_the_mean_size": 3.8, "mean_absolute_difference_in_changes_between_members_as_percent_of_their_mean_size": 12.4}, "RPBE against r²SCAN": {"on_each_member's_sign": {"agree": 3, "disagree": 0}, "on_each_pair's_order": {"agree": 3, "disagree": 0}, "mean_difference": -0.447, "mean_absolute_difference_as_percent_of_the_mean_size": 7.2, "mean_absolute_difference_in_changes_between_members_as_percent_of_their_mean_size": 2.5}}}]}